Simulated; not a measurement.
{"formula": "Zr2Mo3Co", "space_group": "R-3m", "property": "magnetic ordering temperature, exchange couplings and magnons", "method": {"name": "r²SCAN linear response, with a classical Monte Carlo", "program": "The DFT code and UppASD 6.0.2"}, "notes": ["The spins are turned slightly, with all the electrons free to relax, and the energy is mapped on E = −Σ J e·e over pairs of unit vectors, so a positive J favours parallel spins.", "The Curie–Weiss temperature is much rougher than an ordering temperature, and can have the wrong sign where couplings compete.", "A coupling's neighbours are the number of such pairs that an atom of its first site has, on average.", "The remaining notes are on the crystal's structure and ground state.", "r²SCAN puts the magnetic metals Cr, Fe and Co too low in energy beside many of their compounds, so one that has been made can seem unstable, most of all where that element is among its competing phases.", "r²SCAN can give a metal moments that are too large, or that the real one lacks, and can choose the wrong order."], "caution": "Some of these results are doubtful; see the notes after them.", "structure": {"cell": {"a": 5.205, "c": 13.212}, "sites": [["Zr", "6c", 0, 0, 0.3739], ["Mo", "9d", 0.5, 0, 0.5], ["Co", "3a", 0, 0, 0]], "relaxed_in": "r²SCAN", "starting_structure": "a calculated one from the Alexandria database"}, "values": {"neel_temperature_K": 120, "mean_field_temperature_K": 216, "curie_weiss_temperature_K": 75, "model_keeps_the_order": true, "magnon_bandwidth_meV": 163, "fastest_magnon_speed_km_per_s": 39, "mean_spins_with_what_they_induce_μB": {"Co": 1.46}, "chief_couplings": [{"pair": "Co–Co", "distance_Å": 5.2, "neighbours": 6, "spins": "67% opposed", "J_meV": -9.2}, {"pair": "Co–Co", "distance_Å": 5.33, "neighbours": 6, "spins": "33% opposed", "J_meV": 12.2}, {"pair": "Co–Co", "distance_Å": 7.45, "neighbours": 2, "spins": "opposed", "J_meV": -0.8}, {"pair": "Co–Co", "distance_Å": 7.45, "neighbours": 4, "spins": "opposed", "J_meV": -0.5}, {"pair": "Co–Co", "distance_Å": 9.31, "neighbours": 4, "spins": "opposed", "J_meV": 0.7}, {"pair": "Co–Co", "distance_Å": 9.31, "neighbours": 2, "spins": "parallel", "J_meV": 0.2}, {"pair": "Co–Co", "distance_Å": 10.66, "neighbours": 6, "spins": "parallel", "J_meV": 1.5}]}, "ground_state": {"method": "r²SCAN", "program": "dft", "energy_above_hull_meV_per_atom": 83, "magnetic_order": "antiferromagnetic"}, "notes_on_the_results": {"notes": ["In this calculation it is a metal.", "All of one atom's couplings add up to: Co +56.6 meV. In such a sum each counts as positive where it favours this order. The model fades them out between 12 and 24 Å, and each sum is of the faded ones, though the chief couplings are given whole. In the model, parallel spins lie 18 meV per spin above this order, with the structure held.", "In the model this order is stable against every small turn, so no spiral, canting or other order lies lower.", "Couplings that oppose this order cancel 48% of those that favour it. The Monte Carlo's figure is sensitive to errors in that share.", "The magnons are from linear spin-wave theory without anisotropy. The long waves' speed in the slowest direction couldn't be settled. The higher magnons would be broadened by the electrons' spin flips.", "The response is on a k-mesh of 500 points, with a smearing of 0.1 eV.", "A metal's distant couplings converge slowly. In our test on 142 metals of up to 16 atoms, by the force theorem, a k-mesh 1.5 times as fine, with the couplings faded out by 36 Å, changed the mean-field temperature by a median 1%. It changed those stiffnesses and magnon speeds that we would give as values by a median 3%, and one in ten by over 14%, and it reversed the order's stability against small turns in 9 of the metals.", "The remaining notes are on the crystal's structure and ground state.", "Another structure of this formula, one from the Materials Project in space group P6_3/mmc, lies 6 meV per atom below the crystal.", "In its magnetic order, a distortion strains the crystal by up to 0.3%, which is averaged out in the structure that is given."]}, "run_times": {"this_property": ["r²SCAN single point (12 atoms, 75 k-points, spin-polarised, light settings): 27 s on 4 vCPUs (Intel Xeon).", "r²SCAN single point with exchange couplings (12 atoms, 500 k-points, spin-polarised): 11 min on 16 vCPUs (Intel Xeon).", "UppASD, classical Heisenberg Monte Carlo temperature scan with the model's ground state and spin waves (2 spins and 578 couplings per cell, supercells of some thousands of spins): 5.3 min on 2 vCPUs (AMD EPYC).", "Together these used 3.2 vCPU-hours."]}}